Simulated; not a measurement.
{"formula": "SrNiZr2N4", "space_group": "Cmcm", "property": "magnetic moments under pressure", "method": {"name": "r²SCAN, from cells of slightly less and more volume with the shape and atoms relaxed, at 0 K", "program": "dft", "known_error": "In our tests of r²SCAN on three strongly magnetic metals, the net moment's fall with pressure was within 12% of the measured one in two of them, but three times too small in YFe₂, and in 29 crystals whose d ln m/d ln V was 1 or more, another meta-GGA found no magnetic order in half, and typically differed by a factor of two in the rest."}, "notes": ["The remaining notes are on the crystal's structure and ground state.", "r²SCAN can give a metal moments that are too large, or that the real one lacks, and can choose the wrong order."], "caution": "The crystal's structure or ground state is in some doubt; see the notes after the results.", "values": {"log_moment_slope_with_log_volume": 0.63, "hydrostatic_bulk_modulus_GPa": 174}, "structure": {"cell": {"a": 3.313, "b": 11.103, "c": 11.28}, "sites": [["Sr", "4c", 0, 0.1007, 0.25], ["Ni", "4c", 0, 0.8327, 0.25], ["Zr", "8f", 0, 0.3654, 0.0522], ["N", "4a", 0, 0, 0], ["N", "4c", 0, 0.4212, 0.25], ["N", "8f", 0, 0.259, 0.6059]], "relaxed_in": "r²SCAN", "starting_structure": "a calculated one from the Alexandria database"}, "ground_state": {"method": "r²SCAN", "program": "dft", "energy_above_hull_meV_per_atom": 18, "magnetic_order": "antiferromagnetic"}, "notes_on_the_results": {"notes": ["With 2% less and more volume (steps of 0.02 in ln V), and the shape and atoms relaxed, in the same magnetic order, the pressure changes by +3.63 and −3.32 GPa, which is a bulk modulus of 174 GPa. Each 1% of volume changes a by 0.32%, b by 0.32% and c by 0.36%.", "The integral of the spin density's size, which is 0.23 μB per atom, changes by −1.31% when squeezed and by +1.23% when stretched, so d ln m/d ln V is 0.63.", "The remaining notes are on the crystal's structure and ground state.", "Without a U, r²SCAN may turn an insulating nitride with moments into a metal: in our tests HSE06 opened a gap of over 0.3 eV in 12 of 40 such metals."]}, "run_times": {"this_property": ["r²SCAN relaxation in a fixed cell, 6 runs (32 atoms, 264 k-points, spin-polarised): from 78 s (5 steps) to 2.4 min (4 steps) on 16 vCPUs, summing to 11 min."]}}